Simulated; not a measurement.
{"formula": "Ti4Au3Sn2", "space_group": "C2/m", "property": "Bader charges", "method": {"name": "r²SCAN, with Bader's analysis of the density", "program": "our DFT code", "known_error": "In our tests on over 100 crystals, our DFT code's and VASP's mean charges of an element differed by 0.01 e in the median, and by about 0.3 e at most, in perchlorates, where our DFT code's match a calculation with all the electrons."}, "notes": ["Sites are numbered by element in the order of the structure's list, and are given only where an element's atoms differ by 0.05 e or more.", "A Bader charge is not an oxidation state: in a salt it's usually smaller, and in an alloy it also counts how the atoms share the space.", "Our own script averages the atoms' charges, and gives any maximum of the density on a bond between two like atoms of a non-metal or metalloid to those atoms.", "Electrons between the atoms, as in an electride, count as an atom's unless the density has a maximum there.", "The values leave out spin–orbit coupling.", "The remaining notes are on the crystal's structure and ground state.", "r²SCAN can give a metal moments that are too large, or that the real one lacks, and can choose the wrong order."], "structure": {"cell": {"a": 9.275, "b": 4.095, "c": 9.024, "beta": 109.33}, "sites": [["Ti", "4i", 0.0059, 0, 0.3389], ["Ti", "4i", 0.3349, 0, 0.112], ["Au", "2a", 0, 0, 0], ["Au", "4i", 0.3377, 0, 0.4336], ["Sn", "4i", 0.334, 0, 0.7794]], "relaxed_in": "r²SCAN", "starting_structure": "a calculated one from the Alexandria database"}, "values": {"mean_charges_e": {"Ti": 1.19, "Au": -1.3, "Sn": -0.41}, "charges_of_unlike_sites_e": {"Ti1": 1.23, "Ti2": 1.14, "Au1": -1.63, "Au2": -1.14}, "mean_basin_volumes_Å3": {"Ti": 11.9, "Au": 23.4, "Sn": 22.0}}, "ground_state": {"method": "r²SCAN", "program": "our DFT code", "energy_above_hull_meV_per_atom": 48, "magnetic_order": "antiferromagnetic"}, "run_times": {"this_property": ["Our DFT code, r²SCAN single point with Bader charges (18 atoms, 288 k-points, spin-polarised): 83 s on 16 vCPUs (AMD EPYC)."]}}